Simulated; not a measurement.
{"formula": "Ag2PbP2O7", "space_group": "P-1", "property": "band gap", "method": {"name": "HSE06, without phonons or spin–orbit coupling, but for the values that name the coupling", "program": "dft", "known_error": "In our tests on 80 compounds of Cu or Ag, HSE06 missed the measured gap by 0.35 eV on average, and was usually too narrow."}, "notes": ["HSE06's band edges were sought on its k-mesh, at points where the ground state's bands lie at or near their edges, and where its own levels pointed to a narrower gap. So a place that symmetry doesn't fix is usually taken from those bands, and is only rough.", "The change that spin–orbit coupling makes to the gap is from HSE06 made self-consistent with it.", "Coordinates of k are in the reciprocal axes of the conventional cell."], "values": {"band_gap_eV": 4.0, "gap_type": "indirect", "valence_top_at": "near k = (−0.36, 0.26, 0.01)", "conduction_bottom_at": "zone-boundary point k = (0, 0, 0.5)", "least_direct_gap_eV": 4.16, "least_direct_gap_at": "zone-boundary point k = (0, 0, 0.5)", "band_gap_with_spin_orbit_eV": 3.94, "least_direct_gap_with_spin_orbit_eV": 4.1}, "structure": {"cell": {"a": 5.333, "b": 6.976, "c": 10.257, "alpha": 106.1, "beta": 91.84, "gamma": 112.56}, "sites": [["Ag", "2i", 0.0915, 0.2752, 0.0301], ["Ag", "2i", 0.3246, 0.5717, 0.8191], ["Pb", "2i", 0.1455, 0.1395, 0.3696], ["P", "2i", 0.2791, 0.6623, 0.3626], ["P", "2i", 0.5068, 0.8858, 0.1645], ["O", "2i", 0.0308, 0.7131, 0.3392], ["O", "2i", 0.2366, 0.431, 0.274], ["O", "2i", 0.1956, 0.0307, 0.8602], ["O", "2i", 0.3124, 0.6776, 0.0548], ["O", "2i", 0.3827, 0.7087, 0.5112], ["O", "2i", 0.3986, 0.0647, 0.1944], ["O", "2i", 0.473, 0.1743, 0.6944]], "relaxed_in": "r²SCAN", "starting_structure": "a measured one from the Crystallography Open Database"}, "ground_state": {"method": "r²SCAN", "program": "dft", "energy_above_hull_meV_per_atom": 4, "band_gap_eV": 2.76, "band_gap_with_spin_orbit_eV": 2.7, "magnetic_order": "none"}, "run_times": {"this_property": ["HSE06 single point with band energies, 2 runs (24 atoms): 31 s (18 k-points, bands at 2 k-points) and 53 s (30 k-points, bands at 7 k-points) on 16 vCPUs (AMD EPYC).", "HSE06+SOC single point with band energies (24 atoms, 18 k-points, bands at 2 k-points): 2.8 min on 32 vCPUs (AMD EPYC).", "Together these used 1.8 vCPU-hours."]}}